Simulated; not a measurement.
{"formula": "Rb3Cd2MnF9", "space_group": "P-3m1", "property": "band gap", "method": {"name": "HSE06, without phonons or spin–orbit coupling", "program": "dft", "known_error": "We have no test on such magnets, and in our tests on 44 magnetic insulators of 3d metals HSE06 missed the measured gap by 0.7 eV on average."}, "notes": ["Whether the gap is direct is judged in the zone of the magnetic cell, which is twice as large as the crystal's primitive cell and folds its bands.", "Excitations within a partly filled d shell can absorb light far below this gap.", "The remaining notes are on the crystal's structure and ground state.", "r²SCAN+U can choose the wrong magnetic order, or give one to a crystal that really has none."], "values": {"band_gap_eV": 3.64, "gap_type": "indirect", "least_direct_gap_eV": 3.72, "sizes_of_the_largest_moments_within_atomic_spheres_μB": {"Mn": 4.26}}, "structure": {"cell": {"a": 6.157, "c": 7.546}, "sites": [["Rb", "1a", 0, 0, 0], ["Rb", "2d", "1/3", "2/3", 0.3322], ["Cd", "2d", "1/3", "2/3", 0.8262], ["Mn", "1b", 0, 0, 0.5], ["F", "3e", 0.5, 0, 0], ["F", "6i", 0.1619, 0.8381, 0.6602]], "relaxed_in": "r²SCAN+U (U = 1.7 eV on Mn)", "starting_structure": "a calculated one from the Alexandria database"}, "ground_state": {"method": "r²SCAN+U", "program": "dft", "energy_above_hull_meV_per_atom": 0, "band_gap_eV": 2.59, "magnetic_order": "antiferromagnetic"}, "run_times": {"this_property": ["HSE06 single point with band energies (30 atoms, 24 k-points, bands at 4 k-points, spin-polarised): 1.8 min on 32 vCPUs (Intel Xeon)."]}}